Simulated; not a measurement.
{"series": "Knocking atoms off bare InAs(110), along the normal", "what_changes": "the kicked atoms", "about": "These values are gathered from the members' own records, and the series may have further members that aren't given here. A pair of members is compared in the methods that have both. The methods disagree on it if two put it in opposite orders, each by more than any stated margin, and it's otherwise too close to tell if one is within that margin. Signs are counted likewise. A percentage is null where the mean size is within the margin. Agreement between methods doesn't show that they're right.", "quantities": [{"quantity": "the least kick that takes it off, in eV", "methods_and_checks": ["Molecular dynamics in r²SCAN in VASP, on few k-points, with each threshold found to within 3%. Where surfaces are compared, each has one site, chosen for its few bonds to the host, and beside a foreign atom if any is. It needn't be the easiest site. A group's atoms all get the same velocity, and the threshold for a recoil of just one of them could be quite different. A sample was searched again in other functionals. Three thresholds in r²SCAN were checked against electron-beam damage. A threshold's largest part is the energy to free an atom, which was checked by 24 elements' cohesive energies, without zero-point or spin–orbit terms. In r²SCAN those are a mean of 0.36 eV (6%) off, and the differences between elements 0.51 eV (25%), of which 94% have the right sign. The three thresholds meet the marks that were set beforehand, and those differences miss theirs, of 20%. Neither check has a surface of this sort, so it's unchecked."], "members": [{"member": "As from atom 54, with 3 bonds to In", "r²SCAN": 6.51}, {"member": "In from atom 48, with 3 bonds to As", "r²SCAN": 6.19}]}, {"quantity": "the frozen removal energy, in eV", "methods_and_checks": ["In VASP, on few k-points. The energy to take the kicked atoms far away with every atom frozen, theirs and the slab's, as single points on the r²SCAN structure. The slab and the free atoms are each neutral, and each the lowest that a few starting spins led to. The other methods start from r²SCAN's electronic states, and only rVV10 has long-range dispersion. Nothing relaxes, so it's more than a desorption energy. It can't be measured."], "members": [{"member": "As from atom 54, with 3 bonds to In", "r²SCAN": 5.05, "r²SCAN+rVV10": 5.21, "PBEsol": 5.25, "RPBE": 4.34, "HSE06": 4.99}, {"member": "In from atom 48, with 3 bonds to As", "r²SCAN": 5.5, "r²SCAN+rVV10": 5.73, "PBEsol": 5.81, "RPBE": 4.61, "HSE06": 5.46}], "agreement": {"margin": 0.1, "all methods": {"on_each_member's_sign": {"agree": 2, "disagree": 0}, "on_each_pair's_order": {"agree": 1, "disagree": 0}}, "r²SCAN+rVV10 against r²SCAN": {"on_each_member's_sign": {"agree": 2, "disagree": 0}, "on_each_pair's_order": {"agree": 1, "disagree": 0}, "mean_difference": 0.195, "mean_absolute_difference_as_percent_of_the_mean_size": 3.7, "mean_absolute_difference_in_changes_between_members_as_percent_of_their_mean_size": 15.6}, "PBEsol against r²SCAN": {"on_each_member's_sign": {"agree": 2, "disagree": 0}, "on_each_pair's_order": {"agree": 1, "disagree": 0}, "mean_difference": 0.255, "mean_absolute_difference_as_percent_of_the_mean_size": 4.8, "mean_absolute_difference_in_changes_between_members_as_percent_of_their_mean_size": 24.4}, "RPBE against r²SCAN": {"on_each_member's_sign": {"agree": 2, "disagree": 0}, "on_each_pair's_order": {"agree": 1, "disagree": 0}, "mean_difference": -0.8, "mean_absolute_difference_as_percent_of_the_mean_size": 15.2, "mean_absolute_difference_in_changes_between_members_as_percent_of_their_mean_size": 40.0}, "HSE06 against r²SCAN": {"on_each_member's_sign": {"agree": 2, "disagree": 0}, "on_each_pair's_order": {"agree": 1, "disagree": 0}, "mean_difference": -0.05, "mean_absolute_difference_as_percent_of_the_mean_size": 0.9, "mean_absolute_difference_in_changes_between_members_as_percent_of_their_mean_size": 4.4}}}]}